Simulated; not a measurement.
{"formula": "Cu2CdSnSe3S", "space_group": "Cm", "property": "point defect", "of": {"defect": "N on S's site"}, "method": {"name": "HSE06 supercell at one k-point, with the atoms held where r²SCAN left them after a search in PBEsol, and corrected for its size", "program": "VASP 6.6.1, with our DFT code for the band gap and the permittivities, our DFT code for the step to the valence-band top, and pydefect 0.10.1 for the correction", "known_error": "Only two deep acceptors' levels were checked, which were 0.06 and 0.13 eV deeper than measured; those tests had no host whose gap r²SCAN closes. Any check of this hybrid's levels against measurement, here or in the notes, used r²SCAN's step from the supercell's highest filled level to the valence-band top. None was repeated with the hybrid's own step, which is used here. That step is calculated in our DFT code, and is taken to be the same in VASP."}, "notes": ["Only the nearest neighbours are listed, so longer bonds may be left out.", "The values leave out spin–orbit coupling.", "The remaining notes are on the crystal's structure and ground state.", "r²SCAN puts Cu's and Ag's filled d levels too high, so such a compound's gap is typically 0.6 to 1.1 eV too narrow, and can close."], "caution": "Some of these results are doubtful; see the notes after them.", "structure": {"cell": {"a": 8.172, "b": 8.185, "c": 6.962, "beta": 125.59}, "sites": [["Cu", "4b", 0, 0.2357, 0], ["Cd", "2a", 0.4854, 0, 0.4789], ["Sn", "2a", 0.9977, 0, 0.4849], ["Se", "2a", 0.6104, 0, 0.2018], ["Se", "4b", 0.1355, 0.2452, 0.7686], ["S", "2a", 0.0995, 0, 0.2129]], "relaxed_in": "r²SCAN", "starting_structure": "a calculated one from the Open Quantum Materials Database"}, "values": {"host_band_gap_eV": 0.74, "stable_charges": [0, -1], "transition_levels": [{"charges": "0/-1", "above_valence_band_eV": null, "below_conduction_band_eV": null}]}, "ground_state": {"method": "r²SCAN", "program": "our DFT code", "energy_above_hull_meV_per_atom": 13, "magnetic_order": "none"}, "notes_on_the_results": {"notes": ["Charges from +1 to −1 were calculated, in a supercell of 48 atoms whose images lie 10.7 Å apart. There, at one mean-value k-point, away from Γ, VASP relaxed ten defect structures with PBEsol, and then, with r²SCAN, the best at each charge that the defect held. A relaxation stops, often at its first step in the second functional, once it is predicted to gain under 4 meV more in the first or 8 meV in the second, and that gain is counted. One that runs out of steps may have up to 50 meV left. The size correction (after Kumagai and Oba) uses a static permittivity of 12.8 to 13.3 by axis, from our DFT code's perturbation theory with r²SCAN. That functional gives this crystal a direct gap of only 0.07 eV, so the permittivity is a rough one, from a coarse k-mesh that avoids the points of high symmetry.", "VASP then ran HSE06 on two of the defect's structures and on the perfect cell, with the atoms held. Those are the states that were stable in r²SCAN or might become so, and the hybrid hasn't tested any other charge. The valence-band top is the perfect cell's highest level, moved by HSE06's own step from its k-point to the true top, and the gap of 0.7 eV is HSE06's by our DFT code. The step from the perfect cell's highest filled level to the valence-band top is 0.17 eV, by two HSE06 runs in our DFT code on r²SCAN's structures: the perfect supercell at its one k-point, and the crystal's own cell on a k-mesh. Having only one k-point shifts that level, usually downwards through the exact exchange, and counting the step from it cancels that error.", "A carrier is widely spread in the hybrid. In so small a cell its exchange with itself and the size correction then make its level too deep, so that isn't settled. In our tests such acceptors came out 0.15 to 0.35 eV deeper than measured.", "As the Fermi level rises through the gap, the defect's charge goes from 0 to −1. (0/−1) isn't settled, and came out 0.16 eV above the valence-band top and 0.58 eV below the conduction-band bottom. No positive state was found to be stable in the gap.", "Counting from the valence-band top, the study from r²SCAN's energies, in the same gap, has (0/−1) shallow, about 0.038 eV from the valence-band top by a hydrogen-like model.", "At a charge of −1, it has 2 Cu at 1.94 Å, 1 Sn at 2.05 Å and 1 Cd at 2.21 Å, where S had 2 Cu at 2.28 Å, 1 Sn at 2.47 Å and 1 Cd at 2.56 Å. At a charge of 0, with one unpaired electron and 52% of the atoms' spin on two Cu and one N, it has 2 Cu at 1.94 Å, 1 Sn at 2.05 Å and 1 Cd at 2.21 Å, where S had 2 Cu at 2.28 Å, 1 Sn at 2.47 Å and 1 Cd at 2.56 Å.", "At a charge of 0 a carrier has a wide orbital, which in so small a cell gains up to 0.12 eV too much by exchange with itself, so it may be bound that much less."]}, "run_times": {"this_property": ["Our DFT code, r²SCAN single point (8 atoms, 60 k-points): 20 s on 4 vCPUs (AMD EPYC).", "Our DFT code, HSE06 single point with band energies, 2 runs (8 atoms, 75 k-points): 94 s (bands at 2 k-points) and 2.4 min (bands at 5 k-points) on 16 vCPUs (AMD EPYC).", "Our DFT code, HSE06 single point (8 atoms, 75 k-points): 60 s on 16 vCPUs (AMD EPYC).", "Our DFT code, r²SCAN single point with band energies (8 atoms, 100 k-points, bands at 4 k-points): 28 s on 4 vCPUs (AMD EPYC).", "Our DFT code, r²SCAN DFPT permittivity and Born charges with their ground state (8 atoms, 45 k-points): 2.4 min on 16 vCPUs (AMD EPYC).", "Our DFT code, r²SCAN DFPT Γ-point phonons with their ground state (8 atoms, 45 k-points): 12 min on 16 vCPUs (AMD EPYC).", "pydefect, finite-size charge corrections, 10 runs: 2 to 3 s each on 4 vCPUs, summing to 22 s.", "Our DFT code, HSE06 single point of the perfect supercell for the step to the valence-band top (48 atoms, 1 k-point): 33 s on 16 vCPUs (Intel Xeon).", "Our DFT code, HSE06 single point with band edges for the step to the valence-band top (8 atoms, 125 k-points): 13 s on 16 vCPUs (Intel Xeon).", "Its runs, timed or not, include those on the perfect crystal, and the semilocal search for the defect's structures."]}}